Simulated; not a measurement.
{"material": "amorphous Al₀.₆Si₀.₄O₁.₇ on monolayer MoTe₂", "family": "amorphous insulators on monolayer channels", "design": {"channel": "MoTe2", "host": "Al", "guest": "Si", "share": 0.4, "nitrogen": 0}, "what": "one cell of amorphous Al₀.₆Si₀.₄O₁.₇", "formula": "Al26O73Si17", "method": "Quenched from the melt with the learned potential PET-MAD, which also gave the vibrations, and relaxed with its cell in r²SCAN (our DFT code). The gap with vibrations is from one snapshot, so its difference from the gap at rest is noisy. A gap is at Γ. It passes over one filled level for every 20 anions, and up to as many empty ones that are spread over fewer than ten atoms. The optical permittivity is from r²SCAN in VASP.", "check_against_measurements": {"summary": "This method failed its check, against 20 barriers for holes by photoemission on MoS₂ and WS₂ of one or more layers. A change of insulator was 1.31 eV off (root mean square), where 0.5 was allowed and predicting no change gives 1.28. The values were 1.0 eV off, and the worst, one each of TiO₂ and ZnO, 2.5 eV. Three changes of channel on silica were 0.95 eV off, against 0.57. Six conduction edges by internal photoemission were from 0.4 eV too low to 1.4 eV too high. These figures are from before hydrogen was tethered to the anions in the melt. The channel's gap, which the barrier for electrons subtracts, is unchecked, as are the density, the permittivity and the bonds.", "properties": {}}, "caveats": ["By our own rule, a cell is partly crystallised if its cations' strongest Bragg peak is over half a perfect crystal's. Glassy ones have 0.15 to 0.4 of it, and some lie between.", "The hybrid's gaps of these glasses can miss those of real films by about 2 eV either way. Silica's is 9.9 eV against a measured 8.9 (Afanas'ev and Stesmans, 2000)."], "quench_ps": 13.8, "partly_crystallised": false, "density_g_cm3": 2.517, "optical_permittivity_zz": 2.374, "gap_ev": {"r2scan": 4.791, "hse06": 5.903, "dielectric_dependent_pbe0": 8.409, "dielectric_dependent_pbe0_with_vibrations": 8.088}, "cations": {"Al": {"anions_around": 4.192, "median_bond_angstrom": 1.792}, "Si": {"anions_around": 4.0, "median_bond_angstrom": 1.613}}, "largest_force_left_ev_angstrom": 0.032, "structure_from_learned_potential": {"lattice_angstrom": [[11.629, 0.0, 0.0], [0.0, 11.629, 0.0], [0.0, 0.0, 11.629]], "sites_fractional": [["O", 0.1148, 0.052, 0.1271], ["Al", 0.4734, 0.3662, 0.2246], ["O", 0.4308, 0.2607, 0.9674], ["O", 0.6558, 0.1383, 0.6825], ["Al", 0.0564, 0.2648, 0.93], ["O", 0.8682, 0.007, 0.1023], ["Si", 0.9424, 0.8797, 0.3896], ["Si", 0.1067, 0.6533, 0.7826], ["Si", 0.698, 0.4715, 0.5937], ["O", 0.2873, 0.34, 0.7643], ["O", 0.0211, 0.409, 0.9057], ["Al", 0.3051, 0.5923, 0.9002], ["O", 0.0487, 0.4189, 0.172], ["Si", 0.4576, 0.1701, 0.0682], ["O", 0.894, 0.0919, 0.6144], ["Si", 0.0661, 0.5549, 0.2053], ["Al", 0.2044, 0.9603, 0.3733], ["Al", 0.9093, 0.9413, 0.6501], ["O", 0.6233, 0.9829, 0.2394], ["Si", 0.147, 0.5498, 0.4549], ["O", 0.124, 0.7544, 0.6965], ["O", 0.7183, 0.3362, 0.6335], ["O", 0.5393, 0.0694, 0.0214], ["O", 0.225, 0.5756, 0.7632], ["O", 0.7075, 0.9136, 0.9689], ["Si", 0.3782, 0.8412, 0.998], ["O", 0.6467, 0.0188, 0.5072], ["O", 0.0576, 0.9458, 0.3482], ["Si", 0.8313, 0.8878, 0.0443], ["O", 0.8229, 0.5161, 0.5558], ["O", 0.616, 0.474, 0.4811], ["Si", 0.2943, 0.1327, 0.5387], ["O", 0.9654, 0.8544, 0.5309], ["O", 0.2608, 0.0948, 0.41], ["O", 0.3065, 0.4661, 0.9812], ["O", 0.148, 0.7722, 0.1331], ["O", 0.2431, 0.6323, 0.5174], ["Al", 0.8488, 0.6985, 0.2163], ["Si", 0.2448, 0.0155, 0.1227], ["O", 0.3338, 0.1185, 0.1119], ["O", 0.9476, 0.2012, 0.2521], ["Al", 0.579, 0.592, 0.8174], ["Al", 0.0449, 0.7396, 0.029], ["O", 0.9372, 0.8263, 0.9789], ["Al", 0.9254, 0.323, 0.1512], ["Al", 0.1109, 0.8571, 0.5941], ["Si", 0.718, 0.4174, 0.9247], ["O", 0.4749, 0.8604, 0.1039], ["O", 0.8323, 0.9606, 0.3804], ["O", 0.6127, 0.5052, 0.9328], ["O", 0.9351, 0.3374, 0.4654], ["Al", 0.5472, 0.0343, 0.621], ["O", 0.4546, 0.6386, 0.4396], ["O", 0.1804, 0.1424, 0.6139], ["Al", 0.0537, 0.1172, 0.6866], ["Al", 0.8623, 0.2616, 0.3616], ["O", 0.976, 0.635, 0.1325], ["O", 0.815, 0.4746, 0.8445], ["O", 0.9856, 0.5907, 0.7719], ["O", 0.4048, 0.4818, 0.5886], ["Al", 0.3129, 0.3259, 0.9075], ["Al", 0.4797, 0.8001, 0.7484], ["O", 0.2718, 0.9252, 0.0189], ["Al", 0.6049, 0.959, 0.0929], ["Al", 0.3791, 0.3407, 0.6513], ["O", 0.4256, 0.6069, 0.8035], ["O", 0.3389, 0.2694, 0.5161], ["O", 0.4071, 0.8451, 0.8681], ["O", 0.9563, 0.3851, 0.6864], ["O", 0.3957, 0.7474, 0.6332], ["O", 0.8094, 0.3611, 0.2532], ["Si", 0.4832, 0.5104, 0.4674], ["O", 0.771, 0.5755, 0.2238], ["Al", 0.2219, 0.4019, 0.1005], ["Al", 0.3042, 0.3427, 0.3799], ["O", 0.4053, 0.0725, 0.5976], ["O", 0.9183, 0.7585, 0.33], ["O", 0.8071, 0.8918, 0.7386], ["O", 0.0564, 0.9654, 0.6873], ["O", 0.1986, 0.5597, 0.1457], ["Al", 0.3599, 0.7588, 0.4792], ["O", 0.7776, 0.7995, 0.136], ["Al", 0.9764, 0.1013, 0.1377], ["Al", 0.3348, 0.6061, 0.657], ["O", 0.7542, 0.1728, 0.4136], ["Al", 0.6848, 0.8746, 0.8142], ["O", 0.0423, 0.1753, 0.8179], ["Al", 0.7558, 0.1244, 0.56], ["O", 0.1913, 0.2891, 0.0003], ["O", 0.5646, 0.9254, 0.7229], ["O", 0.3451, 0.7179, 0.243], ["O", 0.3119, 0.3571, 0.2191], ["Si", 0.9467, 0.4605, 0.8039], ["O", 0.4326, 0.8646, 0.4003], ["O", 0.0895, 0.5977, 0.3336], ["Si", 0.6382, 0.2709, 0.7305], ["O", 0.2231, 0.8609, 0.4913], ["O", 0.5116, 0.2315, 0.1812], ["O", 0.0417, 0.5327, 0.5418], ["O", 0.1313, 0.6766, 0.92], ["Si", 0.2574, 0.6915, 0.1442], ["O", 0.7744, 0.4042, 0.0564], ["O", 0.1948, 0.4265, 0.4207], ["Al", 0.4142, 0.855, 0.2564], ["O", 0.4418, 0.4115, 0.3725], ["O", 0.6837, 0.2963, 0.8604], ["Al", 0.6994, 0.0224, 0.3612], ["O", 0.5085, 0.3009, 0.7081], ["O", 0.6092, 0.7401, 0.8144], ["O", 0.3344, 0.7008, 0.0199], ["Si", 0.9398, 0.4389, 0.5581], ["O", 0.5892, 0.4507, 0.193], ["O", 0.6331, 0.541, 0.6905], ["Si", 0.7245, 0.4547, 0.185], ["O", 0.962, 0.2258, 0.0431], ["O", 0.2839, 0.9428, 0.2401]]}, "structure_after_r2scan": {"lattice_angstrom": [[11.327, -0.254, -0.444], [-0.254, 12.121, -0.059], [-0.444, -0.059, 11.298]], "sites_fractional": [["O", 0.121, 0.0574, 0.1298], ["Al", 0.4748, 0.3588, 0.2279], ["O", 0.4457, 0.2761, 0.997], ["O", 0.6743, 0.1716, 0.6616], ["Al", 0.0619, 0.2621, 0.9262], ["O", 0.8663, 0.0094, 0.1272], ["Si", 0.9377, 0.87, 0.3859], ["Si", 0.1043, 0.654, 0.7817], ["Si", 0.6874, 0.5082, 0.5848], ["O", 0.2972, 0.3668, 0.7752], ["O", 0.0411, 0.4015, 0.896], ["Al", 0.3367, 0.5827, 0.9097], ["O", 0.0543, 0.424, 0.1575], ["Si", 0.4697, 0.1733, 0.0844], ["O", 0.9104, 0.0827, 0.6056], ["Si", 0.0675, 0.5548, 0.2049], ["Al", 0.2029, 0.955, 0.3662], ["Al", 0.9172, 0.9402, 0.6486], ["O", 0.5858, 0.9518, 0.2425], ["Si", 0.1267, 0.5094, 0.462], ["O", 0.1214, 0.7537, 0.6972], ["O", 0.6533, 0.378, 0.6082], ["O", 0.5714, 0.0969, 0.0421], ["O", 0.2328, 0.5952, 0.7888], ["O", 0.7065, 0.9217, 0.9764], ["Si", 0.3524, 0.8428, 0.9737], ["O", 0.6619, 0.0168, 0.5189], ["O", 0.0489, 0.9464, 0.3462], ["Si", 0.8308, 0.8922, 0.0639], ["O", 0.8146, 0.5008, 0.5303], ["O", 0.5988, 0.5582, 0.4819], ["Si", 0.3021, 0.1357, 0.5395], ["O", 0.9636, 0.8518, 0.5318], ["O", 0.2532, 0.0867, 0.4125], ["O", 0.3211, 0.4703, 0.0013], ["O", 0.1525, 0.7675, 0.1447], ["O", 0.2007, 0.5874, 0.5571], ["Al", 0.8503, 0.69, 0.2143], ["Si", 0.2465, 0.0092, 0.1135], ["O", 0.3464, 0.0991, 0.0848], ["O", 0.9544, 0.2097, 0.2519], ["Al", 0.599, 0.6126, 0.8197], ["Al", 0.0348, 0.7438, 0.0358], ["O", 0.9367, 0.8432, 0.9975], ["Al", 0.9266, 0.3244, 0.1437], ["Al", 0.1171, 0.8528, 0.5948], ["Si", 0.7379, 0.44, 0.9231], ["O", 0.4659, 0.8764, 0.0642], ["O", 0.8124, 0.9235, 0.3703], ["O", 0.6386, 0.527, 0.9383], ["O", 0.8529, 0.2795, 0.498], ["Al", 0.5641, 0.0482, 0.6252], ["O", 0.3845, 0.6309, 0.4244], ["O", 0.1978, 0.15, 0.6242], ["Al", 0.0686, 0.1089, 0.6852], ["Al", 0.8444, 0.2402, 0.3452], ["O", 0.9729, 0.6321, 0.1301], ["O", 0.8486, 0.5057, 0.8734], ["O", 0.0059, 0.5626, 0.7301], ["O", 0.4075, 0.4846, 0.5929], ["Al", 0.3255, 0.3352, 0.9221], ["Al", 0.4765, 0.8171, 0.7435], ["O", 0.2438, 0.9156, 0.0065], ["Al", 0.595, 0.9638, 0.0814], ["Al", 0.3793, 0.3473, 0.6572], ["O", 0.4433, 0.5939, 0.8058], ["O", 0.3429, 0.2696, 0.515], ["O", 0.3706, 0.8427, 0.8381], ["O", 0.9036, 0.3709, 0.6998], ["O", 0.3978, 0.7359, 0.6303], ["O", 0.8169, 0.36, 0.2606], ["Si", 0.4592, 0.5286, 0.4639], ["O", 0.7731, 0.5684, 0.2265], ["Al", 0.2185, 0.4092, 0.1042], ["Al", 0.311, 0.3399, 0.3772], ["O", 0.4187, 0.0777, 0.5936], ["O", 0.9346, 0.7494, 0.3296], ["O", 0.8171, 0.8989, 0.7439], ["O", 0.0758, 0.9638, 0.6855], ["O", 0.2073, 0.5684, 0.1614], ["Al", 0.363, 0.7678, 0.4769], ["O", 0.7763, 0.7942, 0.1408], ["Al", 0.9821, 0.1081, 0.14], ["Al", 0.3274, 0.5992, 0.6645], ["O", 0.7466, 0.1353, 0.3765], ["Al", 0.6944, 0.8848, 0.8178], ["O", 0.0508, 0.1689, 0.816], ["Al", 0.7757, 0.1376, 0.544], ["O", 0.2013, 0.2926, 0.0041], ["O", 0.5681, 0.942, 0.7321], ["O", 0.378, 0.74, 0.2267], ["O", 0.3131, 0.3503, 0.2178], ["Si", 0.9546, 0.4599, 0.8025], ["O", 0.4513, 0.8661, 0.4148], ["O", 0.066, 0.5728, 0.3443], ["Si", 0.6333, 0.2917, 0.7143], ["O", 0.2244, 0.8494, 0.4834], ["O", 0.5039, 0.2211, 0.2187], ["O", 0.0239, 0.4327, 0.5148], ["O", 0.0833, 0.6796, 0.9165], ["Si", 0.2673, 0.6974, 0.145], ["O", 0.7886, 0.4013, 0.0602], ["O", 0.2016, 0.4202, 0.4018], ["Al", 0.4414, 0.8754, 0.2617], ["O", 0.4517, 0.4166, 0.3783], ["O", 0.7016, 0.3308, 0.8412], ["Al", 0.6869, 0.9954, 0.3663], ["O", 0.4955, 0.2785, 0.7245], ["O", 0.6057, 0.7588, 0.8184], ["O", 0.3208, 0.7044, 0.0067], ["Si", 0.8993, 0.3989, 0.5606], ["O", 0.5925, 0.4329, 0.1821], ["O", 0.6779, 0.577, 0.7027], ["Si", 0.731, 0.4482, 0.1866], ["O", 0.9645, 0.2254, 0.0384], ["O", 0.2953, 0.947, 0.2389]]}, "run_times": ["r²SCAN and HSE06 on the channel in our DFT code, 2 runs (3 to 12 atoms): 17 to 235 s each on 16 vCPUs (AMD EPYC, Intel Xeon).", "melt, quench and vibrations of the glass with PET-MAD, 6 runs (116 atoms): 2,317 to 2,415 s each on 4 vCPUs (AMD EPYC).", "r²SCAN relaxation of the glass in our DFT code, 6 runs (116 atoms): 118 to 211 s each on 16 vCPUs (AMD EPYC, Intel Xeon).", "levels of the glass in our DFT code, once with HSE06 and twice with dielectric-dependent PBE0, 6 runs (116 atoms): 167 to 314 s each on 16 vCPUs (AMD EPYC, Intel Xeon).", "melt and quench of the film with PET-MAD, 16 runs (174 atoms): 2,805 to 3,688 s each on 4 vCPUs (AMD EPYC).", "relaxation of the sheet on the film with PET-MAD and D3, 16 runs (210 atoms): 420 to 1,103 s each on 4 vCPUs (AMD EPYC, Intel Xeon).", "r²SCAN+rVV10 relaxation of the stack in our DFT code, 16 runs (210 atoms): 87 to 347 s each on 16 vCPUs (AMD EPYC, Intel Xeon)."]}